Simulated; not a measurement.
{"material": "amorphous SiO₂/largely crystalline HfO₂ with an oxide layer of 75% Lu and 25% Ga", "family": "dipole layers between amorphous silica and largely crystalline hafnia", "design": {"dopant": "Ga", "codopant": "Lu", "share": 75}, "added_cations_1e14_per_cm2": {"Ga": 1.81, "Lu": 5.44}, "method": "Learned potentials made this structure. NEP89 quenched the two films, and PET-MAD relaxed them, and then, with every mass set to 25 u, melted the middle of the stack at 5000 K, held it at 3200 K for 4.5 ps, cooled it to 1400 K in 9 ps and then to 100 K, and relaxed it. r²SCAN at 500 eV (PAW, Γ point, dipole correction) then relaxed it for up to 12 steps, towards 0.12 eV/Å. Atoms tagged 0 stayed where the potentials put them, and those tagged 2 moved as one body. The undoped stacks' and crystalline oxides' values were calculated beforehand in the DFT code, with the same PAW files. A threshold shift is the vacuum step of a blank, which is the same stack with a layer of HfO₂, less this stack's.", "check_against_measurements": "This method missed its check: for six elements, differences between mean shifts were 0.32 V off, where 0.25 was allowed and predicting no change gives 0.44. That supports a large change's direction, and not its size. The other quantities are unchecked. No measured shift was compared for Ga. No measured shift was compared for Lu.", "limits": "There is no silicon channel, gate metal or fixed charge, and the layer was put at the interface by hand. The potentials have no explicit long-range electrostatics. PET-MAD's energies favour large dipoles more than r²SCAN's do, so it probably exaggerates differences between layers. The slab's free faces can set its gap. The melt's height is fixed by an assumed volume for each oxide, which the added thickness mostly repeats.", "note": "This is one small glass. Its step scatters from glass to glass by 0.6 to 1.2 V, depending on the layer, so only the mean of many is a prediction. A state's shares are as the DFT code divides it among the atoms, and another division would give other shares.", "zero_of_the_shifts": "The blank only adds HfO₂ to HfO₂, which should shift nothing, yet its vacuum step lies 0.26 ± 0.05 V from that of the stack with no layer, for an unknown cause. So the zero of these shifts is unsure by about that much, and those from the blank were mostly more negative than the measured ones. This layer's mean shift is negative from the blank and positive from the stack with no layer, so the calculation doesn't show which way it moves a threshold.", "threshold_shift_of_all_cells_V": {"mean": -0.138, "standard_error": 0.07, "cells": 128, "mean_from_the_stack_with_no_layer": 0.127}, "r2SCAN": {"vacuum_step_hafnia_less_silica_eV": -1.287, "slab_gap_eV": 4.37, "highest_filled_state_shares": {"O": 0.9, "Si": 0.01, "Hf": 0.03, "Ga": 0.0, "Lu": 0.06}, "lowest_empty_state_shares": {"O": 0.53, "Si": 0.01, "Hf": 0.31, "Ga": 0.09, "Lu": 0.06}, "threshold_shift_V": -0.283, "largest_force_left_eV_per_angstrom": 0.076, "dopants": {"Ga": {"effective_coordination_number": 3.74, "oxygen_bond_angstrom": 1.844, "share_of_its_oxygens_on_Si": 0.38, "share_of_its_oxygens_on_Hf": 0.5}, "Lu": {"effective_coordination_number": 5.05, "oxygen_bond_angstrom": 2.197, "share_of_its_oxygens_on_Si": 0.45, "share_of_its_oxygens_on_Hf": 0.5}}, "Si_O_Si_bridges": 43, "oxygens_on_one_Si": 10, "O_O_bonds": 0}, "structure_from_the_learned_potentials": {"cell_angstrom": [10.5, 10.5, 29.0], "elements": "O Si Si O O Si Si O O Si O O O O O O Si Si O O O O O Si O O O O O Si O O Si Si Si O O O O O Si O Si O O Si O Si O O O O O O Si Si Si O Si O Si O O O O O Si Si Si O O O O O O O Hf O O Hf Hf O Hf O Hf O O Hf O O O Hf O O Hf O Hf O O Hf O O O O Hf O O O Hf Hf O O O Hf O Hf O Hf O O O Hf O Hf O Hf O O O Hf O O Hf O O Hf O Hf O O O Hf O O O O O O O O Ga Lu O O O Lu Ga Lu Lu O O Lu Lu O", "tags": "01110110100100100000110011110000010110001101001101000110001101001101100012212112121121211212222111121122221221122221211121122112121112212211212211111111111111111111", "positions_angstrom": [[3.617, 1.126, 7.403], [8.424, 1.224, 11.922], [4.522, 2.772, 14.245], [8.302, 1.074, 10.304], [2.63, 7.328, 5.577], [8.46, 4.204, 12.026], [1.56, 1.777, 10.79], [6.095, 4.151, 5.814], [9.528, 7.876, 13.915], [1.507, 3.139, 6.199], [9.418, 0.23, 6.03], [2.059, 8.295, 10.046], [2.141, 4.634, 5.96], [0.182, 6.115, 6.022], [5.961, 2.819, 10.195], [10.441, 2.784, 5.867], [6.279, 2.517, 6.004], [1.749, 6.162, 6.353], [7.219, 9.412, 6.882], [8.988, 1.961, 7.953], [1.596, 1.113, 12.262], [5.831, 2.556, 15.143], [2.459, 2.173, 5.303], [8.832, 9.543, 6.983], [6.876, 4.06, 12.275], [4.658, 8.114, 11.352], [7.175, 7.56, 12.931], [2.896, 5.81, 11.737], [9.32, 8.074, 6.587], [2.61, 7.685, 8.672], [4.846, 8.746, 6.343], [6.202, 2.205, 7.603], [6.778, 5.261, 6.804], [8.788, 7.046, 12.722], [9.443, 6.507, 6.958], [0.317, 1.235, 9.883], [6.845, 1.426, 12.319], [1.699, 2.822, 7.794], [9.465, 6.393, 8.59], [7.808, 2.2, 5.552], [1.563, 4.85, 11.636], [6.07, 6.349, 10.833], [3.26, 8.761, 6.12], [1.249, 4.593, 13.22], [5.09, 1.649, 5.287], [9.194, 1.832, 6.329], [2.866, 1.521, 9.85], [5.708, 7.051, 12.307], [9.324, 9.931, 8.482], [8.756, 4.724, 10.507], [3.969, 6.852, 8.986], [2.619, 8.9, 7.598], [6.53, 4.688, 8.304], [0.609, 5.769, 10.691], [6.041, 2.745, 11.803], [3.077, 2.262, 8.43], [6.088, 8.315, 7.25], [6.265, 6.781, 6.759], [9.612, 6.06, 10.159], [1.593, 3.403, 10.933], [3.602, 1.123, 5.772], [4.651, 2.819, 12.598], [8.343, 5.433, 6.459], [1.749, 6.509, 7.96], [9.123, 7.293, 11.149], [8.919, 5.441, 12.998], [5.746, 3.326, 8.681], [9.402, 0.929, 9.154], [5.196, 7.381, 9.9], [5.972, 8.356, 8.882], [3.092, 10.142, 5.27], [4.138, 3.494, 8.53], [9.188, 1.221, 17.788], [0.211, 7.937, 21.707], [0.26, 9.689, 23.662], [9.1, 4.322, 18.004], [1.626, 9.687, 22.187], [9.096, 9.428, 16.367], [6.575, 1.152, 17.968], [6.875, 2.68, 22.205], [0.028, 7.814, 19.534], [5.463, 0.935, 21.717], [7.874, 2.79, 18.487], [3.909, 1.156, 17.818], [9.466, 4.431, 23.297], [6.429, 9.678, 16.213], [8.318, 9.684, 23.727], [10.411, 4.457, 19.61], [4.074, 2.728, 19.793], [7.986, 4.43, 21.918], [4.191, 6.559, 19.07], [6.874, 6.181, 22.205], [3.061, 9.685, 23.721], [8.32, 6.184, 23.727], [1.625, 2.686, 22.184], [6.597, 9.853, 20.004], [5.56, 7.975, 19.639], [9.148, 10.472, 12.565], [9.288, 2.64, 19.934], [6.878, 9.682, 22.201], [1.283, 9.652, 20.17], [4.164, 9.57, 19.34], [5.504, 2.68, 23.677], [5.459, 4.43, 21.719], [1.624, 6.187, 22.187], [2.741, 7.937, 21.903], [9.359, 9.588, 19.318], [7.989, 7.932, 21.913], [9.465, 7.933, 23.297], [5.162, 4.526, 19.479], [6.529, 6.153, 20.066], [5.46, 7.926, 21.718], [8.319, 2.68, 23.73], [9.467, 0.934, 23.296], [5.505, 6.179, 23.678], [0.205, 0.722, 16.33], [0.209, 4.436, 21.705], [5.18, 1.024, 19.549], [0.017, 1.324, 14.496], [1.69, 8.107, 18.075], [0.262, 2.686, 23.662], [2.522, 2.698, 18.208], [6.587, 2.68, 20.064], [4.208, 4.434, 23.299], [5.504, 9.683, 23.668], [2.465, 6.03, 18.032], [9.287, 6.17, 19.894], [2.743, 0.935, 21.901], [7.06, 8.003, 18.284], [4.208, 7.933, 23.299], [1.403, 6.193, 19.961], [7.814, 6.552, 16.142], [10.415, 0.873, 19.645], [2.739, 4.439, 21.903], [0.261, 6.184, 23.663], [7.792, 9.902, 17.896], [0.214, 0.94, 21.705], [4.209, 0.933, 23.297], [1.128, 9.662, 15.492], [1.336, 2.581, 19.943], [7.992, 0.933, 21.91], [8.015, 6.113, 18.047], [3.062, 2.686, 23.714], [3.062, 6.187, 23.718], [3.598, 1.443, 14.595], [1.253, 4.426, 18.119], [4.858, 6.642, 13.559], [3.733, 4.373, 17.934], [1.334, 0.588, 18.162], [2.08, 6.421, 16.052], [2.459, 9.663, 18.717], [1.69, 2.612, 14.21], [9.867, 7.123, 17.737], [3.514, 3.996, 14.594], [1.906, 8.1, 13.182], [5.133, 0.854, 16.121], [2.65, 7.688, 11.622], [0.556, 9.997, 13.333], [7.601, 8.284, 15.154], [6.595, 4.411, 18.1], [9.123, 2.73, 12.236], [2.899, 5.948, 14.096], [0.357, 7.781, 15.988], [1.52, 2.34, 16.373]]}, "structure_after_r2SCAN": {"cell_angstrom": [10.5, 10.5, 29.0], "elements": "O Si Si O O Si Si O O Si O O O O O O Si Si O O O O O Si O O O O O Si O O Si Si Si O O O O O Si O Si O O Si O Si O O O O O O Si Si Si O Si O Si O O O O O Si Si Si O O O O O O O Hf O O Hf Hf O Hf O Hf O O Hf O O O Hf O O Hf O Hf O O Hf O O O O Hf O O O Hf Hf O O O Hf O Hf O Hf O O O Hf O Hf O Hf O O O Hf O O Hf O O Hf O Hf O O O Hf O O O O O O O O Ga Lu O O O Lu Ga Lu Lu O O Lu Lu O", "tags": "01110110100100100000110011110000010110001101001101000110001101001101100012212112121121211212222111121122221221122221211121122112121112212211212211111111111111111111", "positions_angstrom": [[3.617, 1.126, 7.403], [8.296, 1.197, 11.875], [4.259, 2.798, 14.144], [8.221, 1.07, 10.256], [2.63, 7.328, 5.577], [8.348, 4.178, 12.005], [1.513, 1.774, 10.766], [6.095, 4.151, 5.814], [9.37, 7.873, 13.859], [1.507, 3.139, 6.199], [9.418, 0.23, 6.03], [2.032, 8.308, 10.024], [2.141, 4.634, 5.96], [0.182, 6.115, 6.022], [5.942, 2.811, 10.185], [10.441, 2.784, 5.867], [6.279, 2.517, 6.004], [1.749, 6.162, 6.353], [7.219, 9.412, 6.882], [8.988, 1.961, 7.953], [1.472, 1.086, 12.219], [5.512, 2.501, 15.097], [2.459, 2.173, 5.303], [8.832, 9.543, 6.983], [6.767, 4.044, 12.286], [4.62, 8.129, 11.325], [7.061, 7.549, 12.821], [2.829, 5.829, 11.718], [9.32, 8.074, 6.587], [2.61, 7.685, 8.672], [4.846, 8.746, 6.343], [6.202, 2.205, 7.603], [6.778, 5.261, 6.804], [8.666, 7.015, 12.678], [9.443, 6.507, 6.958], [0.269, 1.259, 9.861], [6.723, 1.401, 12.289], [1.699, 2.822, 7.794], [9.465, 6.393, 8.59], [7.808, 2.2, 5.552], [1.495, 4.875, 11.598], [5.97, 6.293, 10.821], [3.26, 8.761, 6.12], [1.065, 4.712, 13.159], [5.09, 1.649, 5.287], [9.194, 1.832, 6.329], [2.835, 1.526, 9.849], [5.585, 7.018, 12.276], [9.324, 9.931, 8.482], [8.681, 4.704, 10.497], [3.969, 6.852, 8.986], [2.619, 8.9, 7.598], [6.53, 4.688, 8.304], [0.567, 5.742, 10.602], [5.935, 2.736, 11.792], [3.077, 2.262, 8.43], [6.088, 8.315, 7.25], [6.265, 6.781, 6.759], [9.556, 6.026, 10.142], [1.564, 3.392, 10.983], [3.602, 1.123, 5.772], [4.511, 2.817, 12.517], [8.343, 5.433, 6.459], [1.749, 6.509, 7.96], [9.069, 7.258, 11.126], [8.785, 5.422, 12.981], [5.746, 3.326, 8.681], [9.36, 0.925, 9.149], [5.183, 7.386, 9.889], [5.972, 8.356, 8.882], [3.092, 10.142, 5.27], [4.138, 3.494, 8.53], [8.663, 1.291, 17.589], [-0.406, 7.988, 21.515], [-0.358, 9.739, 23.47], [8.562, 4.368, 17.787], [1.008, 9.737, 21.995], [8.684, 9.525, 16.208], [6.046, 1.152, 17.807], [6.257, 2.73, 22.013], [-0.54, 7.87, 19.346], [4.846, 0.985, 21.525], [7.318, 2.845, 18.269], [3.368, 1.18, 17.652], [8.849, 4.482, 23.105], [6.0, 9.675, 16.027], [7.701, 9.735, 23.535], [9.83, 4.519, 19.41], [3.504, 2.757, 19.623], [7.368, 4.48, 21.726], [3.653, 6.603, 18.905], [6.257, 6.232, 22.013], [2.444, 9.735, 23.529], [7.703, 6.235, 23.535], [1.008, 2.736, 21.992], [6.025, 9.896, 19.833], [5.024, 8.013, 19.455], [8.97, 10.392, 12.473], [8.694, 2.705, 19.737], [6.26, 9.732, 22.009], [0.719, 9.712, 19.976], [3.617, 9.595, 19.138], [4.887, 2.731, 23.486], [4.841, 4.48, 21.527], [1.007, 6.237, 21.995], [2.123, 7.988, 21.711], [8.809, 9.643, 19.141], [7.371, 7.982, 21.722], [8.847, 7.984, 23.105], [4.632, 4.561, 19.299], [5.951, 6.192, 19.899], [4.843, 7.976, 21.526], [7.702, 2.73, 23.538], [8.849, 0.984, 23.104], [4.888, 6.229, 23.486], [-0.28, 0.766, 16.143], [-0.409, 4.486, 21.513], [4.624, 1.058, 19.37], [-0.287, 1.333, 14.302], [1.152, 8.155, 17.921], [-0.356, 2.737, 23.47], [1.988, 2.76, 18.058], [6.006, 2.746, 19.848], [3.59, 4.485, 23.107], [4.886, 9.733, 23.476], [1.944, 6.074, 17.917], [8.705, 6.232, 19.678], [2.125, 0.985, 21.709], [6.554, 8.044, 18.128], [3.59, 7.984, 23.107], [0.824, 6.249, 19.791], [7.296, 6.643, 15.922], [9.849, 0.953, 19.451], [2.121, 4.489, 21.711], [-0.357, 6.235, 23.471], [7.29, 9.939, 17.72], [-0.404, 0.99, 21.513], [3.591, 0.984, 23.106], [0.767, 9.722, 15.408], [0.746, 2.62, 19.759], [7.374, 0.983, 21.718], [7.482, 6.159, 17.803], [2.444, 2.736, 23.522], [2.444, 6.238, 23.526], [3.256, 1.508, 14.44], [0.719, 4.475, 17.961], [4.724, 6.694, 13.545], [3.201, 4.416, 17.779], [0.787, 0.643, 17.986], [1.71, 6.473, 15.933], [1.911, 9.729, 18.532], [1.382, 2.663, 14.094], [9.363, 7.148, 17.532], [3.29, 4.044, 14.476], [1.824, 8.127, 13.132], [4.658, 0.809, 15.996], [2.613, 7.709, 11.595], [0.399, 9.977, 13.241], [7.275, 8.397, 14.947], [6.054, 4.481, 17.901], [9.002, 2.699, 12.199], [2.709, 6.029, 14.076], [-0.005, 7.825, 15.882], [1.067, 2.406, 16.213]]}, "run_times": ["melt and quench of 2 cells with the learned potential PET-MAD, 64 runs (164 atoms): 2,304 to 6,166 s each on 4 vCPUs (AMD EPYC, Intel Xeon).", "r²SCAN relaxation, 128 runs (164 atoms): 111 to 1,505 s each on 16 vCPUs (AMD EPYC, Intel Xeon).", "HSE06 single point, 4 runs (164 atoms): 470 to 1,416 s each on 16 vCPUs (AMD EPYC, Intel Xeon)."]}